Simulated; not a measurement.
{"formula": "Bi3InTe4", "space_group": "Pm", "property": "orbital make-up of the electronic states", "method": {"name": "r²SCAN+rVV10, with Löwdin's projections of the states", "program": "our DFT code", "known_error": "In our tests on 61 crystals, our DFT code and VASP agreed within 0.05 eV on a centre and 1 point on a share nine times in ten, but another choice of orbitals often changes a share by 10 to 60% of itself, and typically moves a centre by 0.1 eV, or by 0.3 for an early metal's d and 0.7 for a metal's p."}, "notes": ["Our DFT code projects the states on free atoms' orbitals, made orthogonal by Löwdin's method, and our own script averages over energy, so counts and shares are approximate.", "A shell's centre is the mean energy of the middle 80% of its filled states, over all its element's atoms, and its marks are the means around their 10% and 90% points. Its count includes its share of the bonds, so a formally empty shell has one too.", "Energies are from the Fermi level, and states are counted down to −17 eV. A shell may have gaps between its marks, so its centre is a mean and needn't be a level. Weight in a distant band can pull a mark far out, and the centre too.", "Densities of states are of both spins, and are converged to about 5%, except beside narrow peaks and in dips. Those at the Fermi level are averaged over about 0.1 eV, so beside a steep edge they take in its tail.", "The rest of the states lies in shells that aren't named, such as most elements' outer s, or in no orbital, as between the atoms.", "These states are calculated without spin–orbit coupling, which would split Bi 6p, In 5p and Te 5p."], "values": {"filled_shells": {"Bi 6s": {"electrons_per_atom": 1.9, "centre_eV": -11.02, "lower_mark_eV": -13.1, "upper_mark_eV": -5.7}, "Bi 6p": {"electrons_per_atom": 2.8, "centre_eV": -3.22, "lower_mark_eV": null, "upper_mark_eV": -1.0}, "In 5s": {"electrons_per_atom": 1.2, "centre_eV": -6.11, "lower_mark_eV": -10.6, "upper_mark_eV": -3.5}, "In 5p": {"electrons_per_atom": 1.7, "centre_eV": null, "lower_mark_eV": null, "upper_mark_eV": -1.9}, "Te 5s": {"electrons_per_atom": 1.8, "centre_eV": -11.3, "lower_mark_eV": -12.9, "upper_mark_eV": -7.7}, "Te 5p": {"electrons_per_atom": 4.3, "centre_eV": -2.82, "lower_mark_eV": -5.5, "upper_mark_eV": -1.2}}, "states_at_the_fermi_level_per_eV_per_atom": 0.15, "mean_states_per_eV_per_atom_in_ranges_from_the_fermi_level": {"−1.5 to 0 eV": 0.46, "−0.3 to 0 eV": 0.099, "0 to 0.3 eV": 0.31, "0 to 1.5 eV": 0.39}, "shares_at_the_fermi_level_percent": {"Te 5p": 36, "Bi 6p": 32, "In 5s": 18, "In 5p": 4, "Bi 6s": 3, "Te 5s": 3, "the rest": 3}, "states_at_the_fermi_level_per_eV_per_atom_of_its_element": {"Bi 6s": 0.013, "Bi 6p": 0.12, "In 5s": 0.22, "In 5p": 0.046, "Te 5s": 0.007, "Te 5p": 0.11}}, "structure": {"cell": {"a": 7.566, "b": 4.363, "c": 24.623, "beta": 90.15}, "sites": [["Bi", "1a", 0, 0, 0], ["Bi", "1a", 0.0017, 0, 0.2474], ["Bi", "1a", 0.3346, 0, 0.1795], ["Bi", "1a", 0.3333, 0, 0.4266], ["Bi", "1a", 0.6667, 0, 0.5911], ["Bi", "1b", 0.5005, 0.5, 0.0001], ["Bi", "1b", 0.5023, 0.5, 0.2476], ["Bi", "1b", 0.8346, 0.5, 0.1792], ["Bi", "1b", 0.8347, 0.5, 0.4278], ["In", "1a", 0.6661, 0, 0.8385], ["In", "1b", 0.1664, 0.5, 0.5907], ["In", "1b", 0.1673, 0.5, 0.839], ["Te", "1a", -0.0005, 0, 0.781], ["Te", "1a", 0.0123, 0, 0.5108], ["Te", "1a", 0.3258, 0, 0.6532], ["Te", "1a", 0.3332, 0, 0.9175], ["Te", "1a", 0.6697, 0, 0.3566], ["Te", "1a", 0.6679, 0, 0.071], ["Te", "1b", 0.1657, 0.5, 0.3553], ["Te", "1b", 0.167, 0.5, 0.0709], ["Te", "1b", 0.4929, 0.5, 0.5081], ["Te", "1b", 0.4991, 0.5, 0.7801], ["Te", "1b", 0.8317, 0.5, 0.9175], ["Te", "1b", 0.8424, 0.5, 0.6573]], "relaxed_in": "r²SCAN+rVV10", "starting_structure": "a calculated one from the Materials Project"}, "ground_state": {"method": "r²SCAN+rVV10", "program": "our DFT code", "energy_above_hull_meV_per_atom": 29, "magnetic_order": "none"}, "notes_on_the_results": {"notes": ["Part of In 5p lies far down, among the s bands, which pull its lower mark down to −11.8 eV, and can pull its centre too, which comes out at −5.13 eV, so neither is given as a value.", "Part of Bi 6p lies far down, among the s bands, which pull its lower mark down to −8.4 eV, so that isn't given as a value.", "Within 1.5 eV of the Fermi level the density of states, per eV and atom and averaged over about 0.1 eV, is highest (0.96) at −1.45 eV. Within 1.5 eV of the Fermi level it is lowest (0.095) at −0.25 eV."]}, "run_times": {"this_property": ["Our DFT code, r²SCAN+rVV10 single point with density of states (24 atoms, 120 k-points, 405-point k-mesh for the density of states): 6.2 min on 16 vCPUs (AMD EPYC)."]}}